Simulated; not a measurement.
{"formula": "Ba8Ga7", "space_group": "P2_13", "property": "electric field gradients and quadrupole couplings", "method": {"name": "r²SCAN", "program": "dft", "known_error": "In our tests on 74 crystals, none a known magnet or with a U, 83 quadrupole couplings lay typically 10% from the measured ones, but small ones can be far off, and in four salts with nearly degenerate d orbitals Fe's Mössbauer splittings were mostly 1.6 to 3 times too large."}, "notes": ["The gradients are for atoms at rest. Vzz is the tensor's principal value of largest size. A coupling is the size of eQVzz/h, for the isotope's tabulated quadrupole moment Q (Stone, IAEA, INDC(NDS)-0833, 2021). A site's number counts its element's sites in the structure's order.", "The remaining notes are on the crystal's structure and ground state.", "r²SCAN can choose the wrong magnetic order, or give one to a crystal that really has none."], "caution": "Some of these results are doubtful; see the notes after them.", "structure": {"cell": {"a": 13.018}, "sites": [["Ba", "4a", 0.0615, 0.0615, 0.0615], ["Ba", "4a", 0.4377, 0.4377, 0.4377], ["Ba", "12b", 0.0455, 0.7503, 0.1938], ["Ba", "12b", 0.0459, 0.7698, 0.6891], ["Ga", "4a", 0.8191, 0.8191, 0.8191], ["Ga", "12b", 0.0067, 0.832, 0.4385], ["Ga", "12b", 0.0119, 0.326, 0.5567]], "relaxed_in": "r²SCAN", "starting_structure": "a calculated one from the Materials Project"}, "values": {"sites": {"Ba1": {"Vzz_1e21_V_per_m2": -5.21, "asymmetry": 0.03, "isotope": "137Ba", "quadrupole_coupling_size_MHz": 29.7, "highest_NQR_line_MHz": 14.9}, "Ba2": {"Vzz_1e21_V_per_m2": -3.18, "asymmetry": 0.11, "isotope": "137Ba", "quadrupole_coupling_size_MHz": 18.1, "highest_NQR_line_MHz": 9.09}, "Ba3": {"Vzz_1e21_V_per_m2": 7.11, "asymmetry": 0.81, "isotope": "137Ba", "quadrupole_coupling_size_MHz": 40.6, "highest_NQR_line_MHz": 22.4}, "Ba4": {"Vzz_1e21_V_per_m2": 9.83, "asymmetry": 0.81, "isotope": "137Ba", "quadrupole_coupling_size_MHz": 56.1, "highest_NQR_line_MHz": 31.0}, "Ga1": {"Vzz_1e21_V_per_m2": -1.47, "asymmetry": 0.03, "Vzz_axis": "along ⟨111⟩", "isotope": "69Ga", "quadrupole_coupling_size_MHz": 6.08, "highest_NQR_line_MHz": 3.04}, "Ga2": {"Vzz_1e21_V_per_m2": 4.19, "asymmetry": 0.36, "isotope": "69Ga", "quadrupole_coupling_size_MHz": 17.3, "highest_NQR_line_MHz": 8.85}, "Ga3": {"Vzz_1e21_V_per_m2": -2.99, "asymmetry": 0.49, "isotope": "69Ga", "quadrupole_coupling_size_MHz": 12.4, "highest_NQR_line_MHz": 6.41}}}, "ground_state": {"method": "r²SCAN", "program": "dft", "energy_above_hull_meV_per_atom": 0, "magnetic_order": "antiferromagnetic"}, "notes_on_the_results": {"notes": ["By Löwdin's projections, Ga1's p orbital along the axis of Vzz holds 0.77 electrons, and the two across it 0.75 each on average; Ga2's p orbital along the axis of Vzz holds 0.73 electrons, and the two across it 0.79 each on average; Ga3's p orbital along the axis of Vzz holds 0.79 electrons, and the two across it 0.75 each on average. These counts move charge from anions to cations, so they compare only between sites with like neighbours, and to about 0.03 electron. In our tests an imbalance of under 0.2 electron followed the gradient poorly.", "The gradients are those of the magnetic state, whose order, uneven filling of the orbitals or slight distortion can give a site a gradient or an asymmetry that the structure's symmetry forbids. Where it makes a site's atoms differ, the largest is given. Vzz runs from +3.85 to +4.19 at Ga2, from −2.99 to −2.87 at Ga3, from −5.98 to +7.11 at Ba3 and from +9.26 to +9.83 at Ba4. An NQR line leaves out the hyperfine field of that order, which would split it.", "Where the asymmetry is near 1, Vzz's sign and axis say little.", "The remaining notes are on the crystal's structure and ground state.", "In its magnetic order, a distortion shifts atoms by up to 0.04 Å, which is averaged out in the structure that is given.", "In r²SCAN, a gap as narrow as this crystal's is often half the real one, or less."]}, "run_times": {"this_property": ["r²SCAN single point with electric field gradients (60 atoms, 3×3×3 k-mesh, spin-polarised): 24 min on 16 vCPUs (AMD EPYC).", "r²SCAN single point (60 atoms, 3×3×3 k-mesh, spin-polarised): 27 min on 16 vCPUs (AMD EPYC).", "Together these used 14 vCPU-hours."]}}